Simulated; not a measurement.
{"formula": "Nb4C2BiAs", "space_group": "P-6m2", "property": "relaxed structure and formation energy", "method": {"name": "r²SCAN", "program": "dft", "known_error": "On compounds other than oxides and halides in our tests, it missed measured formation enthalpies by 0.06 eV per atom and volumes by 1.6% on average. Its competing phases and elements may have used any of our builds. Put on one zero, their energies agreed within 0.13 meV per atom in nine of ten, but about one magnetic run in fifty ended in another state."}, "notes": ["A learned potential took the relaxation's first steps, and DFT finished it. No distortion of lower symmetry was looked for, except any that an order of spins or orbitals brings, so the crystal may be unstable against one.", "The values with spin–orbit coupling rest on a further run, with no atom moved. All the others leave it out.", "The hull is built from a list of measured and predicted phases of these elements, in the same method. Most of those were relaxed by a learned potential and then loosely by DFT, which in a few left the potential's cell as it was.", "In our tests the cohesive energies of 22 transition metals missed by 0.4 eV per atom on average, and a compound carries its elements' errors in proportion.", "Without spin–orbit coupling, which lowers free atoms of Tl, Pb, Bi and Po, the cohesive energy is too high.", "The states at the Fermi level are averaged over about 0.1 eV.", "A label such as Nb1 counts that element's sites, in the structure's order.", "Our list of phases has no other structure of this formula, so none was compared."], "structure": {"cell": {"a": 3.364, "c": 12.689}, "sites": [["Nb", "2g", 0, 0, 0.356], ["Nb", "2h", "1/3", "2/3", 0.1828], ["C", "2i", "2/3", "1/3", 0.265], ["Bi", "1a", 0, 0, 0], ["As", "1d", "1/3", "2/3", 0.5]], "relaxed_in": "r²SCAN", "before_relaxation": {"source": "a calculated one from the Open Quantum Materials Database", "space_group": "P-6m2", "cell": {"a": 3.358, "c": 12.91}, "sites": [["Nb", "2g", 0, 0, 0.3566], ["Nb", "2h", "1/3", "2/3", 0.1831], ["C", "2i", "2/3", "1/3", 0.2655], ["Bi", "1a", 0, 0, 0], ["As", "1d", "1/3", "2/3", 0.5]]}}, "values": {"formation_energy_eV_per_atom": -0.526, "energy_above_hull_meV_per_atom": 84, "cohesive_energy_eV_per_atom": 6.29, "band_gap_eV": 0.0, "states_at_fermi_level_per_eV_per_atom": 0.42, "unenhanced_sommerfeld_coefficient_mJ_per_K2_per_mol_of_atoms": 0.99, "density_g_per_cm3": 9.07, "volume_Å3_per_atom": 15.54, "magnetic_order": "none", "formation_energy_with_spin_orbit_eV_per_atom": -0.517, "band_gap_with_spin_orbit_eV": 0.0, "states_at_fermi_level_with_spin_orbit_per_eV_per_atom": 0.44, "dimensions_of_bonding": 3, "is_polar": false, "nearest_neighbours_Å": {"Nb–C": 2.2, "Nb–As": 2.67, "Nb–Bi": 3.02}, "neighbours": {"Nb1": "3 C at 2.26 Å, 3 As at 2.67 Å and 9 Nb (3 at 2.93 and 6 at 3.36 Å) [NbC₃As₃ octahedron, angles 78 to 96°]", "Nb2": "3 C at 2.20 Å, 9 Nb (3 at 2.93 and 6 at 3.36 Å) and 3 Bi at 3.02 Å", "C": "6 Nb (3 at 2.20 and 3 at 2.26 Å)", "Bi": "6 Nb at 3.02 Å and 6 Bi at 3.36 Å [anticuboctahedron]", "As": "6 Nb at 2.67 Å"}, "lowest_mixture_of_other_formulas": [{"formula": "Nb6C5", "space_group": "P3_112", "share_of_atoms": 0.5, "formation_energy_eV_per_atom": -0.702, "structure_is_by_analogy": true}, {"formula": "Nb2As", "space_group": "Pnnm", "share_of_atoms": 0.239, "formation_energy_eV_per_atom": -0.64, "structure_is_by_analogy": true}, {"formula": "Nb3CAs2", "space_group": "P6_3/mmc", "share_of_atoms": 0.136, "formation_energy_eV_per_atom": -0.782, "structure_is_from": "our own calculations"}, {"formula": "Bi", "share_of_atoms": 0.125}], "energy_above_that_mixture_meV_per_atom": 84}, "notes_on_the_results": {"notes": ["Through its 3 C and 3 As, Nb1 shares a face with 1 Nb, edges with 9 Nb, and corners with 9 Nb (Nb–C/As–Nb 137 to 178°). Through its 3 C, Nb2 shares edges with 3 Nb, and corners with 9 Nb (Nb–C–Nb 99 to 178°). That count leaves out Bi.", "The formation energy is relative to bcc Nb, graphite, rhombohedral Bi and black As (not its usual form).", "No lower state came from starting with parallel or opposed spins."]}, "run_times": {"relaxation_and_ground_state": ["The learned potential PET-MAD, first guess at the structure, which DFT may not use (8 atoms): 9 s on 4 vCPUs (Intel Xeon).", "r²SCAN single point, 10 runs: from 7 s (8 atoms, 363 k-points, light settings) to 32 s (16 atoms, 242 k-points, spin-polarised, light settings) on 4 vCPUs (Intel Xeon), summing to 2.4 min.", "r²SCAN single point, 2 runs (16 atoms, 288 k-points, spin-polarised, light settings): 15 to 25 s each on 16 vCPUs.", "r²SCAN relaxation (8 atoms, 363 k-points, 6 steps): 20 s on 4 vCPUs (Intel Xeon).", "r²SCAN relaxation (8 atoms, 900 k-points, 5 steps): 21 s on 16 vCPUs (Intel Xeon).", "r²SCAN single point with band energies (8 atoms, 432 k-points, bands at 180 k-points): 26 s on 4 vCPUs (Intel Xeon).", "r²SCAN single point with density of states (8 atoms, 243 k-points, 1,944-point k-mesh for the density of states): 29 s on 4 vCPUs (Intel Xeon).", "r²SCAN+SOC single point with density of states (8 atoms, 243 k-points, 1,944-point k-mesh for the density of states): 17 s on 16 vCPUs (AMD EPYC).", "Together these used 36 vCPU-minutes."]}}